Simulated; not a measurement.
{"formula": "K2PbBi2O6", "space_group": "C2/m", "property": "band gap", "method": {"name": "HSE06, without phonons or spin–orbit coupling, but for the values that name the coupling", "program": "dft", "known_error": "In our tests on 56 compounds of Tl, Pb or Bi, HSE06 without spin–orbit coupling missed the measured gap by 0.5 eV on average, and was usually too wide."}, "notes": ["The change that spin–orbit coupling makes to the gap is from HSE06 made self-consistent with it.", "In our tests on 16 gaps under 4 eV, HSE06 with the coupling was 0.2 eV narrower than measured on average, and it can be 1 eV narrower in an ionic crystal.", "Coordinates of k are in the reciprocal axes of the conventional cell."], "values": {"band_gap_eV": 2.55, "gap_type": "direct", "valence_top_at": "zone-boundary point k = (0, 0, 0.5)", "conduction_bottom_at": "zone-boundary point k = (0, 0, 0.5)", "least_direct_gap_eV": 2.55, "band_gap_with_spin_orbit_eV": 2.31, "least_direct_gap_with_spin_orbit_eV": 2.31}, "structure": {"cell": {"a": 6.212, "b": 10.482, "c": 6.633, "beta": 106.47}, "sites": [["K", "4g", 0, 0.1691, 0], ["Pb", "2c", 0, 0, 0.5], ["Bi", "4h", 0, 0.3306, 0.5], ["O", "4i", 0.2033, 0, 0.3017], ["O", "8j", 0.207, 0.1726, 0.6779]], "relaxed_in": "r²SCAN", "starting_structure": "a calculated one from the Alexandria database"}, "ground_state": {"method": "r²SCAN", "program": "dft", "energy_above_hull_meV_per_atom": 84, "band_gap_eV": 1.88, "band_gap_with_spin_orbit_eV": 1.65, "magnetic_order": "none"}, "run_times": {"this_property": ["HSE06 single point with band energies, 2 runs (11 atoms): 12 s (3×3×3 k-mesh, bands at 2 k-points) and 19 s (45 k-points, bands at 5 k-points) on 16 vCPUs (Intel Xeon).", "HSE06+SOC single point with band energies (11 atoms, 3×3×3 k-mesh, bands at 2 k-points): 96 s on 16 vCPUs (Intel Xeon).", "Together these used 34 vCPU-minutes."]}}